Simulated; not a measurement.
{"formula": "Pd5Pt2", "space_group": "C2/m", "property": "band gap", "method": {"name": "HSE06, without phonons or spin–orbit coupling", "program": "dft", "known_error": "In our tests HSE06 closed several narrow gaps, of up to 0.3 eV, and an optical one of 0.75 eV. A zero can also be false where the real crystal has a lower symmetry."}, "notes": ["The remaining notes are on the crystal's structure and ground state.", "The magnetic orders were compared without spin–orbit coupling, which is strong on Pt, and can change which is lowest."], "caution": "The crystal's structure or ground state is in some doubt; see the notes after the results.", "structure": {"cell": {"a": 8.772, "b": 3.915, "c": 6.194, "beta": 98.08}, "sites": [["Pd", "2a", 0, 0, 0], ["Pd", "4i", 0.144, 0, 0.4278], ["Pd", "4i", 0.4295, 0, 0.2861], ["Pt", "4i", 0.2847, 0, 0.858]], "relaxed_in": "r²SCAN", "starting_structure": "a calculated one from the Alexandria database"}, "values": {"band_gap_eV": 0.0}, "ground_state": {"method": "r²SCAN", "program": "dft", "energy_above_hull_meV_per_atom": 8, "band_gap_eV": 0.0, "band_gap_with_spin_orbit_eV": 0.0, "magnetic_order": "ferromagnetic"}, "notes_on_the_results": {"notes": ["Neither spin has a gap at the Fermi level in HSE06.", "The remaining notes are on the crystal's structure and ground state.", "DFT often gives a metal weak moments that the real one lacks, so this one's may not be real.", "Spin–orbit coupling takes the ground state's largest spin moment from 0.48 to 0.19 μB."]}, "run_times": {"this_property": ["HSE06 single point with band energies (7 atoms, 162 k-points, bands at 12 k-points, spin-polarised): 11 min on 16 vCPUs (AMD EPYC).", "HSE06 single point (7 atoms, 162 k-points, spin-polarised): 2.3 min on 16 vCPUs (AMD EPYC).", "Together these used 3.5 vCPU-hours."]}}